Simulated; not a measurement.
{"formula": "Ba2AgSb", "space_group": "Fm-3m", "property": "band gap under pressure", "method": {"name": "r²SCAN+rVV10, from cells of slightly less and more volume with the shape and atoms relaxed, at 0 K", "program": "dft", "known_error": "In our tests of r²SCAN on nine mostly stiff crystals without moments, the gap's dE/d ln V was on average 1.0 eV from the measured one and its dE/dP 7 meV per GPa, though a soft crystal's error per GPa can be many times that."}, "notes": ["The slopes leave out spin–orbit coupling, which can change them."], "caution": "Some of these results are doubtful; see the notes after them.", "structure": {"cell": {"a": 8.259}, "sites": [["Ba", "8c", 0.25, 0.25, 0.25], ["Ag", "4a", 0, 0, 0], ["Sb", "4b", 0.5, 0.5, 0.5]], "relaxed_in": "r²SCAN+rVV10", "starting_structure": "a calculated one from the Alexandria database"}, "values": {"gap_slope_with_pressure_meV_per_GPa": -23.5, "gap_slope_with_log_volume_eV": 0.78, "least_direct_gap_slope_with_log_volume_eV": 0.9, "hydrostatic_bulk_modulus_GPa": 33.0}, "ground_state": {"method": "r²SCAN+rVV10", "program": "dft", "energy_above_hull_meV_per_atom": 48, "band_gap_eV": 0.43, "band_gap_with_spin_orbit_eV": 0.42, "magnetic_order": "none"}, "notes_on_the_results": {"notes": ["With 2% less and more volume (steps of 0.02 in ln V), and the shape and atoms relaxed, the pressure changes by +0.69 and −0.63 GPa, which is a bulk modulus of 33.0 GPa.", "The r²SCAN+rVV10 gap changes by −16 meV when squeezed and by +15 meV when stretched, so dE/d ln V is 0.78 eV and dE/dP is −23.5 meV per GPa.", "The least direct gap changes by −18 meV when squeezed and by +17 meV when stretched, so its dE/d ln V is 0.90 eV and its dE/dP is −27.1 meV per GPa.", "A slope of under 1 eV in the volume is within the method's error, so even its sign is unsure.", "The remaining notes are on the crystal's structure and ground state.", "In r²SCAN+rVV10, a gap as narrow as this crystal's is often half the real one, or less."]}, "run_times": {"this_property": ["r²SCAN+rVV10 relaxation in a fixed cell, 3 runs (4 atoms, 7×7×7 k-mesh, 1 step): 7 to 8 s each on 4 vCPUs (AMD EPYC), summing to 23 s.", "r²SCAN+rVV10 single point with band energies, 3 runs (4 atoms, 6×6×6 k-mesh, bands at 27 k-points): 6 to 8 s each on 4 vCPUs (AMD EPYC), summing to 20 s.", "Together these used 2.9 vCPU-minutes."]}}